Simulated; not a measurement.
{"formula": "BaAgAuZn", "space_group": "R3m", "property": "plasma frequency and Fermi velocity", "method": {"name": "r²SCAN", "program": "The DFT code and BoltzTraP2 26.3.1", "known_error": "In our tests on 28 metals, its plasma frequencies missed the measured ones by 13% in the median and were mostly too high, most of all in the magnets Fe and FeSn, at 1.7 and 2.6 times the measured."}, "notes": ["BoltzTraP2 interpolated the bands from 208 irreducible k-points. The sums over the Fermi surface are at 300 K, without spin–orbit coupling. The plasma frequency is Drude's, unscreened. All electrons are taken to have one mean free path λ, which isn't calculated. Correlations that make electrons heavier are left out."], "structure": {"cell": {"a": 4.607, "c": 16.858}, "sites": [["Ba", "3a", 0, 0, 0], ["Ag", "3a", 0, 0, 0.1976], ["Au", "3a", 0, 0, 0.7993], ["Zn", "3a", 0, 0, 0.4945]], "relaxed_in": "r²SCAN", "starting_structure": "a calculated one from the Alexandria database"}, "values": {"plasma_frequency_eV": 4.93, "rms_fermi_velocity_1e5_m_per_s": 7.12, "resistivity_times_mean_free_path_1e-16_ohm_m2": 15.9, "lowest_plasma_frequency_eV": 3.11, "highest_plasma_frequency_eV": 5.63, "resistivity_times_mean_free_path_along_best_axis_1e-16_ohm_m2": 13.0, "resistivity_times_mean_free_path_along_worst_axis_1e-16_ohm_m2": 28.2}, "ground_state": {"method": "r²SCAN", "program": "dft", "energy_above_hull_meV_per_atom": 48, "magnetic_order": "none"}, "notes_on_the_results": {"notes": ["The plasma frequency is 5.63 eV in the ab plane and 3.11 along c, with a root mean square of 4.93. On their own k-mesh, these sums have 0.47 states per eV and atom at the Fermi level.", "The resistivity times λ is 13.0 × 10⁻¹⁶ Ω m² in the ab plane and 28.2 along c, with a harmonic mean of 15.9."]}, "run_times": {"this_property": ["r²SCAN single point with band energies, 3 runs (4 atoms, 500 k-points): from 16 s (bands at 80 k-points) to 33 s (bands at 320 k-points) on 4 vCPUs (AMD EPYC), summing to 67 s.", "BoltzTraP2, band interpolation and Boltzmann transport, 2 runs (4 atoms, 3 bands): 9 s (80 irreducible k-points) and 9 s (208 irreducible k-points) on 4 vCPUs (AMD EPYC).", "Together these used 5.7 vCPU-minutes."]}}